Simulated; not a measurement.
{"formula": "Sr2Fe3O3Se2", "space_group": "Pbam", "property": "a calculation that gave no result", "of": {"calculation": "the electrons' response", "settings": {"functional": "hse06"}}, "method": {"name": "the electrons' response in HSE06, for the crystal as relaxed in r²SCAN", "program": "dft"}, "notes": ["The remaining notes are on the crystal's structure and ground state.", "r²SCAN can choose the wrong magnetic order, or give one to a crystal that really has none.", "r²SCAN puts the magnetic metals Cr, Fe and Co too low in energy beside many of their compounds, so this crystal's energy above the hull may be too high."], "caution": "The crystal's structure or ground state is in some doubt; see the notes after the results.", "structure": {"cell": {"a": 7.81, "b": 10.266, "c": 3.947}, "sites": [["Sr", "4g", 0.0914, 0.3493, 0], ["Fe", "2a", 0, 0, 0], ["Fe", "4h", 0.2435, 0.5868, 0.5], ["O", "2d", 0, 0.5, 0.5], ["O", "4g", 0.2329, 0.0824, 0], ["Se", "4h", 0.0988, 0.8348, 0.5]], "relaxed_in": "r²SCAN", "starting_structure": "a calculated one from the Open Quantum Materials Database"}, "ground_state": {"method": "r²SCAN", "program": "dft", "energy_above_hull_meV_per_atom": 101, "magnetic_order": "antiferromagnetic"}, "notes_on_the_results": {"notes": ["It was stopped before it finished.", "The remaining notes are on the crystal's structure and ground state.", "In its magnetic order, a distortion shifts atoms by up to 0.04 Å, which is averaged out in the structure that is given.", "Without a U, the gap in r²SCAN of a compound with moments on an open d shell can be several times too narrow."]}, "run_times": {"this_calculation": ["HSE06 single point (40 atoms, 18 k-points, spin-polarised): 4.5 min on 16 vCPUs (AMD EPYC).", "HSE06 DFPT permittivity and Born charges with their ground state, unfinished (40 atoms, 18 k-points, spin-polarised): 10 h on 32 vCPUs (AMD EPYC).", "Together these used 321 vCPU-hours."]}}